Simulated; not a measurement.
{"formula": "YIr2PdB", "space_group": "P4/mmm", "property": "plasma frequency and Fermi velocity", "method": {"name": "r²SCAN", "program": "The DFT code and BoltzTraP2 26.3.1", "known_error": "In our tests on 28 metals, its plasma frequencies missed the measured ones by 13% in the median and were mostly too high, most of all in the magnets Fe and FeSn, at 1.7 and 2.6 times the measured."}, "notes": ["BoltzTraP2 interpolated the bands from 612 irreducible k-points. The sums over the Fermi surface are at 300 K, without spin–orbit coupling. The plasma frequency is Drude's, unscreened. All electrons are taken to have one mean free path λ, which isn't calculated. Correlations that make electrons heavier are left out."], "structure": {"cell": {"a": 4.187, "c": 4.296}, "sites": [["Y", "1a", 0, 0, 0], ["Ir", "2e", 0, 0.5, 0.5], ["Pd", "1c", 0.5, 0.5, 0], ["B", "1d", 0.5, 0.5, 0.5]], "relaxed_in": "r²SCAN", "starting_structure": "a calculated one from the Alexandria database"}, "values": {"plasma_frequency_eV": 2.63, "rms_fermi_velocity_1e5_m_per_s": 4.94, "resistivity_times_mean_free_path_1e-16_ohm_m2": 38.9, "lowest_plasma_frequency_eV": 2.38, "highest_plasma_frequency_eV": 3.06, "resistivity_times_mean_free_path_along_best_axis_1e-16_ohm_m2": 25.1, "resistivity_times_mean_free_path_along_worst_axis_1e-16_ohm_m2": 53.6}, "ground_state": {"method": "r²SCAN", "program": "dft", "energy_above_hull_meV_per_atom": 53, "magnetic_order": "none"}, "notes_on_the_results": {"notes": ["The plasma frequency is 2.38 eV in the ab plane and 3.06 along c, with a root mean square of 2.63. On their own k-mesh, these sums have 0.16 states per eV and atom at the Fermi level.", "The resistivity times λ is 53.6 × 10⁻¹⁶ Ω m² in the ab plane and 25.1 along c, with a harmonic mean of 38.9."]}, "run_times": {"this_property": ["r²SCAN single point with band energies, 4 runs (5 atoms, 588 k-points): from 9 s (bands at 100 k-points) to 14 s (bands at 320 k-points) on 4 vCPUs (AMD EPYC), summing to 47 s.", "r²SCAN single point with band energies (5 atoms, 588 k-points, bands at 612 k-points): 6 s on 16 vCPUs (AMD EPYC).", "BoltzTraP2, band interpolation and Boltzmann transport, 3 runs (5 atoms): from 6 s (5 bands, 252 irreducible k-points) to 10 s (5 bands, 612 irreducible k-points) on 4 vCPUs (AMD EPYC), summing to 23 s.", "Together these used 6.3 vCPU-minutes."]}}